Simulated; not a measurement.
{"formula": "Ba2Fe4AsP3", "space_group": "Amm2", "property": "plasma frequency and Fermi velocity", "method": {"name": "r²SCAN", "program": "The DFT code and BoltzTraP2 26.3.1", "known_error": "In our tests on 28 metals, its plasma frequencies missed the measured ones by 13% in the median and were mostly too high, most of all in the magnets Fe and FeSn, at 1.7 and 2.6 times the measured."}, "notes": ["BoltzTraP2 interpolated the bands from 296 irreducible k-points. The sums over the Fermi surface are at 300 K, without spin–orbit coupling. The plasma frequency is Drude's, unscreened. All electrons are taken to have one mean free path λ, which isn't calculated. Correlations that make electrons heavier are left out.", "These are the figures of the magnetic order that is given, and can change much with that order.", "The remaining notes are on the crystal's structure and ground state.", "r²SCAN puts the magnetic metals Cr, Fe and Co too low in energy beside many of their compounds, so one that has been made can seem unstable, most of all where that element is among its competing phases.", "In square sheets of Fe in tetrahedra, r²SCAN gives moments that are too large, and often a gap. Real crystals with such sheets are mostly metals, with smaller moments or, as in FeSe and LiFeAs, no magnetic order.", "r²SCAN can give a metal moments that are too large, or that the real one lacks, and can choose the wrong order."], "caution": "Some of these results are doubtful; see the notes after them.", "structure": {"cell": {"a": 5.465, "b": 5.673, "c": 12.824}, "sites": [["Ba", "2a", 0, 0, -0.0005], ["Ba", "2b", 0.5, 0, 0.5], ["Fe", "8f", 0.2543, 0.2468, 0.2539], ["As", "2a", 0, 0, 0.647], ["P", "2a", 0, 0, 0.3487], ["P", "2b", 0.5, 0, 0.1552], ["P", "2b", 0.5, 0, 0.8503]], "relaxed_in": "r²SCAN", "starting_structure": "a calculated one from the Materials Project"}, "values": {"plasma_frequency_eV": 1.18, "rms_fermi_velocity_1e5_m_per_s": 3.07, "resistivity_times_mean_free_path_1e-16_ohm_m2": 113, "lowest_plasma_frequency_eV": 1.1, "highest_plasma_frequency_eV": 1.23, "resistivity_times_mean_free_path_along_best_axis_1e-16_ohm_m2": 99.0, "resistivity_times_mean_free_path_along_worst_axis_1e-16_ohm_m2": 127}, "ground_state": {"method": "r²SCAN", "program": "dft", "energy_above_hull_meV_per_atom": 5, "magnetic_order": "antiferromagnetic"}, "notes_on_the_results": {"notes": ["The plasma frequency is 1.23 eV along b, 1.19 along c and 1.10 along a, with a root mean square of 1.18. On their own k-mesh, these sums have 0.11 states per eV and atom at the Fermi level.", "The resistivity times λ is 99.0 × 10⁻¹⁶ Ω m² along b, 118 along a and 127 along c, with a harmonic mean of 113.", "In this method it has few carriers, whose number rests on a slight overlap of the bands, so these figures are only rough."]}, "run_times": {"this_property": ["r²SCAN single point with band energies, 3 runs (10 atoms, 504 k-points, spin-polarised): from 43 s (bands at 128 k-points) to 75 s (bands at 320 k-points) on 16 vCPUs (AMD EPYC), summing to 3.1 min.", "BoltzTraP2, band interpolation and Boltzmann transport, 2 runs (10 atoms, 8 bands): 2 s (128 irreducible k-points) and 2 s (296 irreducible k-points) on 4 vCPUs (AMD EPYC).", "Together these used 50 vCPU-minutes."]}}